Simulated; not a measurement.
{"formula": "AgGaSn", "space_group": "P4/nmm", "property": "Mössbauer parameters", "of": {"nucleus": "119Sn"}, "method": {"name": "r²SCAN", "program": "dft", "known_error": "In our tests its isomer shifts missed 27 measured ones by 0.12 mm/s on average, and its splittings were typically a quarter off, and too large for tin(II)."}, "notes": ["The parameters are for atoms at rest. Velocities are for the γ ray of 23.87 keV. The splitting has the sign of eQVzz, for the excited level's tabulated quadrupole moment Q of −132 mb (Stone, IAEA, INDC(NDS)-0833, 2021).", "The isomer shift is against CaSnO₃ or SnO₂, from the density at the nucleus by a straight line that is fitted to the measured shifts of 27 sites. How well it ranks similar crystals hasn't been tested.", "Spin–orbit coupling is left out, which can move the gradients at and beside Sn. In our tests it moved some heavy elements' by next to nothing, and Bi's in Bi₂Se₃ by over half.", "The remaining notes are on the crystal's structure and ground state.", "r²SCAN puts grey tin, the reference for Sn, about 0.1 eV per atom too far below white tin, the metal (against the real difference in Mehl et al., arXiv:2010.07168). So a metal's formation energy can be about 0.1 eV too high for each Sn atom, as our fit to measured intermetallics also finds, with a wide scatter. That changes its energy above the hull only where elemental Sn is a competing phase."], "structure": {"origin_choice": 2, "cell": {"a": 4.041, "c": 7.642}, "sites": [["Ag", "2c", 0.25, 0.25, 0.2444], ["Ga", "2a", 0.75, 0.25, 0], ["Sn", "2c", 0.25, 0.25, 0.6199]], "relaxed_in": "r²SCAN", "starting_structure": "a calculated one from the Alexandria database"}, "values": {"sites": {"Sn": {"isomer_shift_mm_per_s": 2.71, "quadrupole_splitting_mm_per_s": 0.44, "Vzz_1e21_V_per_m2": -5.27, "asymmetry": 0, "Vzz_axis": "along c (towards a neighbouring Ag)"}}}, "ground_state": {"method": "r²SCAN", "program": "dft", "energy_above_hull_meV_per_atom": 135, "magnetic_order": "none"}, "notes_on_the_results": {"notes": ["By Löwdin's projections, Sn's valence shell holds 1.69 s and 2.51 p electrons, of which the p orbital along the axis of Vzz holds 0.86 electrons, and the two across it 0.82 each on average. These counts move charge from anions to cations, so they compare only between sites with like neighbours, and to about 0.03 electron. In our tests an imbalance of under 0.2 electron followed the gradient poorly. In a few test crystals an s electron was worth about +3.6 mm/s of shift, and a p electron −0.4."]}, "run_times": {"this_property": ["r²SCAN single point with electric field gradients (6 atoms, 3,150 k-points): 12 s on 16 vCPUs (AMD EPYC).", "r²SCAN single point with electric field gradients (6 atoms, 1,452 k-points): 25 s on 4 vCPUs (Intel Xeon).", "r²SCAN single point (6 atoms, 720 k-points): 32 s on 4 vCPUs (Intel Xeon).", "Together these used 7.0 vCPU-minutes."]}}